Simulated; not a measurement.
{"formula": "Tl2VBrCl5", "space_group": "Imm2", "property": "band gap", "method": {"name": "HSE06, without phonons or spin–orbit coupling, but for the values that name the coupling", "program": "dft", "known_error": "In our tests on 44 magnetic insulators of 3d metals, HSE06 missed the measured gap, mostly an edge of absorption, by 0.7 eV on average, and was usually too wide."}, "notes": ["Whether the gap is direct is judged in the zone of the magnetic cell, which is twice as large as the crystal's primitive cell and folds its bands.", "HSE06 can hold up moments and open a false gap in a compound that is really a metal, as many with one d electron or a mixed valence are.", "That is with the moments along c, and is only an estimate, since a magnet's band edges may be other states in the two methods.", "The remaining notes are on the crystal's structure and ground state.", "r²SCAN+U+rVV10 can choose the wrong magnetic order, or give one to a crystal that really has none.", "A U can give moments to a compound with one d electron that really has none, as it does the metal SrVO₃, and VO₂, whose ions really pair.", "With a U, an order of the d orbitals can distort a crystal far more than it really does."], "structure": {"cell": {"a": 6.805, "b": 6.809, "c": 10.008}, "sites": [["Tl", "2a", 0, 0, 0], ["Tl", "2a", 0, 0, 0.4942], ["V", "2b", 0, 0.5, 0.7448], ["Br", "2b", 0, 0.5, 0.9951], ["Cl", "2b", 0, 0.5, 0.5115], ["Cl", "8e", 0.2401, 0.2625, 0.7479]], "relaxed_in": "r²SCAN+U+rVV10 (U = 1 eV on V)", "starting_structure": "a calculated one from the Alexandria database"}, "values": {"band_gap_eV": 1.72, "gap_type": "indirect", "least_direct_gap_eV": 2.04, "band_gap_with_spin_orbit_eV": 1.7, "sizes_of_the_largest_moments_within_atomic_spheres_μB": {"V": 0.95}}, "ground_state": {"method": "r²SCAN+U+rVV10", "program": "dft", "energy_above_hull_meV_per_atom": 18, "band_gap_eV": 0.78, "band_gap_with_spin_orbit_eV": 0.77, "magnetic_order": "antiferromagnetic"}, "notes_on_the_results": {"notes": ["The gap with spin–orbit coupling is HSE06's, less the 0.02 eV that the coupling takes from the gap in r²SCAN+U+rVV10 on this structure.", "The remaining notes are on the crystal's structure and ground state.", "The crystal's structure is within 0.1 Å of space group I4mm.", "The crystal's relaxation began in space group I4mm with 9 atoms in the primitive cell, and didn't keep that symmetry."]}, "run_times": {"this_property": ["HSE06 single point with band energies (18 atoms, 18 k-points, bands at 6 k-points, spin-polarised): 44 s on 16 vCPUs (AMD EPYC)."]}}